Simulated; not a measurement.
{"reaction": "SiH3(NSi2H6) + NH3 → SiH3(NH2) + disilazane", "what": "Exchange of NSi2H6 in trisilylamine (TSA) with NH3, in the gas", "ligands": {"NSi2H6": "disilylamido", "NH2": "amido"}, "about": "Each species is calculated as one uncharged molecule in vacuum, in its lowest form found, whatever its form in a real solid, liquid or vapour. Molecules are chosen to fill series, and some have never been made.", "series": ["Exchange of X in SiH3X with NH3, in the gas", "Exchange of NSi2H6 in SiH3(NSi2H6) with a co-reactant, in the gas"], "method": {"program": "The DFT code, in Gaussian basis sets, with all electrons and scalar relativity (X2C).", "structures": "Shapes, conformers and spins were searched with the learned potential OrbMol-v2. The lowest few of each spin were then relaxed in PBE0-D3(BJ), which also gave the harmonic vibrations. That used x2c-TZVPPall on C and H, and the energies' basis on other atoms.", "energies": "Single points on those structures, each with a search for lower electronic states, in x2c-TZVPPall (quadruple zeta from K on) with added diffuse functions, and with no counterpoise correction. Open shells are unrestricted, and so is a singlet where that lowers it. Each species has the spin that is lowest in ωB97M-V, which is the main method. ωB97M(2) is a double hybrid.", "CCSD(T)": "On restricted Hartree–Fock orbitals, in x2c-TZVPPall, plus MP2's change on going to x2c-QZVPPall with added diffuse functions. Hf to Hg instead have cc-pwCVTZ-PP and cc-pwCVQZ-PP, with core potentials. The valence is correlated, with any shells just under it, and the rest is frozen. It isn't extrapolated to a complete basis.", "thermal_terms": "An ideal gas at 1 bar, of rigid rotors with PBE0-D3(BJ)'s unscaled harmonic vibrations. The entropy of modes under about 100 cm⁻¹ is damped by Grimme's formula. Only one conformer counts, so entropies and free energies of floppy molecules are rough. All the methods share these terms, and the spin–orbit shift.", "charges_and_bond_orders": "Intrinsic charges and spin populations come from the DFT code's own form of intrinsic atomic orbitals, and bond orders are Wiberg–Mayer indices in similar orbitals.", "spin_orbit_coupling": "Only degenerate radicals' first-order lowering is counted, from their PBE0 orbitals, or for a free atom from the DFT code's built-in PBE atom."}, "check_against_measurements": "This reaction counts as unchecked, as the check had too few cases like it. On 30 measured exchange enthalpies (nearly all the mean, per ligand, of replacing all of a centre's halides, methyls or hydrides with HF or water), ωB97M-V is off by a mean of 5 kJ/mol (11%), and passes the marks that were set beforehand.", "check_of_the_search": "Of 139 random reactions that were searched again, with 2.5 times the effort and other random starts, 0 of 263 species and 2 of 32 saddles came out over 4 kJ/mol lower. The largest fall in a barrier was 41 kJ/mol (13%). The reaction enthalpies moved by a mean of 0.1 kJ/mol (0.04%). That leaves out 1 whose repeat hadn't ended.", "products_less_reactants": {"enthalpy_at_298_K_kJ_per_mol": {"ωB97M-V": 14.3, "PBE0-D3(BJ)": 15.6, "r²SCAN-D4": 14.7, "ωB97M(2)": 15.4, "CCSD(T)": 16.8}, "agreement": "The 5 values agree on its sign. They span 3 kJ/mol, or 18% of ωB97M-V's.", "its_parts_kJ_per_mol": {"ωB97M-V electronic energy": 16.4, "spin–orbit shift": 0.0, "PBE0-D3(BJ) zero-point energy": -0.3, "heating to 298 K": -1.8}, "PBE0-D3(BJ)_entropy_at_298_K_J_per_mol_K": 26, "ωB97M-V_Gibbs_energy_at_1_bar_kJ_per_mol": {"298 K": 7, "500 K": 1, "700 K": -4}, "D3(BJ)_dispersion's_part_of_PBE0's_value_kJ_per_mol": 6.8}, "barrier": {"path": "One step, in the reactant's spin, in which one molecule of the co-reactant binds to the centre, and passes a hydrogen to the leaving ligand's donor atom. No other mechanism was searched, and one may be faster. Any complex of the two reactants isn't calculated here. Where a Lewis acid meets a base such as NH3 or H2O, the barrier from their complex can be higher by 100 kJ/mol or more.", "search": "It's the lowest found in 16 tries with the learned potential OrbMol-v2, refined in PBE0-D3(BJ). Only the potential's own saddle, which lies close by, was followed downhill to both sides.", "check_against_measurements": "This kind of step is unchecked, as the check had no such case. A check on 9 measured activation energies (of β-hydride elimination from alkyls of B, Al and Ga, and of the decay of SiH4, Si2H6 and GeH4) missed its marks, as only 5 gave a saddle in PBE0. With ωB97M-V added for such saddles, 9 of the same cases give one, and ωB97M-V is off by a mean of 10 kJ/mol (6.3%), and most on Si2H6, whose saddle lies under its products. Its changes between like molecules are 83% off, and too few are clear for a verdict.", "from_the_separate_reactants_to_the_saddle_without_tunnelling": {"enthalpy_at_298_K_kJ_per_mol": {"ωB97M-V": 119.2, "PBE0-D3(BJ)": 104.8, "r²SCAN-D4": 105.5, "ωB97M(2)": 122.4, "CCSD(T)": 123.8}, "agreement": "The 5 values agree on its sign. They span 19 kJ/mol, or 16% of ωB97M-V's.", "its_parts_kJ_per_mol": {"ωB97M-V electronic energy": 123.4, "spin–orbit shift": 0.0, "PBE0-D3(BJ) zero-point energy": 1.6, "heating to 298 K": -5.7}, "PBE0-D3(BJ)_entropy_at_298_K_J_per_mol_K": -153, "ωB97M-V_Gibbs_energy_at_1_bar_kJ_per_mol": {"298 K": 165, "500 K": 196, "700 K": 227}, "D3(BJ)_dispersion's_part_of_PBE0's_value_kJ_per_mol": -10.8}, "saddle_in_PBE0-D3(BJ)": {"imaginary_wavenumber_cm⁻¹": 593, "breaking": [{"bond": "N–H", "length_Å": 1.131, "order": 0.6}, {"bond": "Si–N", "length_Å": 2.336, "order": 0.25}], "forming": [{"bond": "N–H", "length_Å": 1.498, "order": 0.26}, {"bond": "Si–N", "length_Å": 1.865, "order": 0.65}], "moving_hydrogen's_intrinsic_charge_e": 0.33, "centre's_intrinsic_charge_e": 0.79, "atoms_Å": "Si 0.000 0.000 0.000; H 0.816 -0.541 1.107; H -0.513 -1.254 -0.663; H -1.245 0.761 0.237; Si -0.048 3.330 0.585; N 1.040 2.017 0.555; Si 2.367 1.803 1.606; H -0.742 3.402 -0.739; H -1.122 3.194 1.613; H 0.622 4.643 0.812; H 3.320 0.835 0.976; H 3.117 3.065 1.869; H 1.994 1.221 2.929; N 0.998 0.607 -1.454; H 1.297 1.500 -0.827; H 1.764 0.001 -1.722; H 0.450 0.831 -2.276"}}, "rates": {"method": "Transition-state theory for this one path, with no tunnelling or recrossing, for a free precursor molecule in 100 Pa of the co-reactant. It's capped where the step or its reverse would outrun the collisions of hard spheres 5 Å across. Where the two bind by over about 90 kJ/mol, most of the precursor can be held as their complex, and reacts more slowly than this. It's the forward rate alone, in the high-pressure limit, so a small molecule at a reactor's pressure can be far slower, and a surface far faster. The rates aren't checked against measurements, and an error of 10 kJ/mol changes one 8-fold at 300 °C. The methods share their entropies, whose error can be tenfold too, and isn't in the spread.", "200 °C": {"log10_of_the_rate_per_s": {"ωB97M-V": -11.2, "PBE0-D3(BJ)": -9.6, "r²SCAN-D4": -9.7, "ωB97M(2)": -11.5, "CCSD(T)": -11.7}, "spread_across_methods_in_powers_of_ten": 2.1, "in_ωB97M-V": {"set_by": "the saddle", "ΔH_kJ_per_mol": 119, "log10_of_the_prefactor_of_exp(−ΔH/RT)_per_s": 2.0}}, "300 °C": {"log10_of_the_rate_per_s": {"ωB97M-V": -8.8, "PBE0-D3(BJ)": -7.5, "r²SCAN-D4": -7.6, "ωB97M(2)": -9.1, "CCSD(T)": -9.2}, "spread_across_methods_in_powers_of_ten": 1.7, "in_ωB97M-V": {"set_by": "the saddle", "ΔH_kJ_per_mol": 120, "log10_of_the_prefactor_of_exp(−ΔH/RT)_per_s": 2.1}}, "400 °C": {"log10_of_the_rate_per_s": {"ωB97M-V": -7.1, "PBE0-D3(BJ)": -6.0, "r²SCAN-D4": -6.1, "ωB97M(2)": -7.4, "CCSD(T)": -7.5}, "spread_across_methods_in_powers_of_ten": 1.5, "in_ωB97M-V": {"set_by": "the saddle", "ΔH_kJ_per_mol": 120, "log10_of_the_prefactor_of_exp(−ΔH/RT)_per_s": 2.2}}}, "species": [{"species": "SiH3(NSi2H6)", "name": "trisilylamine (TSA)", "formula": "H9NSi3", "spin": "singlet", "starts_relaxed": {"by the learned potential": 16, "by DFT, until clearly higher": 1}, "in_PBE0-D3(BJ)": {"bonds_to_the_centre": [{"ligand": "H", "count": 3, "distances_Å": {"Si–H": 1.487}, "bond_order": 0.94, "relaxed_force_constant_N_per_m": 280, "ligand's_intrinsic_charge_e": -0.13}, {"ligand": "NSi2H6", "count": 1, "distances_Å": {"Si–N": 1.735}, "bond_order": 0.85, "relaxed_force_constant_N_per_m": 389, "ligand's_intrinsic_charge_e": -0.38}], "angles_degrees": {"H–Si–H": [108, 109], "H–Si–N": [107, 111]}, "centre's_charge_e": {"intrinsic": 0.79, "Bader": 2.83}, "dipole_moment_D": 0.0, "highest_filled_level_eV": -7.68, "orbital_gap_eV": 7.14, "zero_point_energy_kJ_per_mol": 214.9, "entropy_at_298_K_J_per_mol_K": 361, "strongest_harmonic_infrared_bands_[cm⁻¹,km/mol]": [[938, 1090], [964, 394], [1016, 285], [2213, 455], [2220, 453]], "atoms_Å": "Si 0.000 0.000 0.000; H 1.149 -0.921 0.203; H -0.486 -0.125 -1.398; H -1.106 -0.387 0.913; Si -0.524 2.951 0.202; N 0.563 1.606 0.334; Si 2.214 1.868 0.798; H -1.846 2.410 -0.209; H -0.668 3.662 1.499; H -0.057 3.929 -0.814; H 3.154 1.410 -0.258; H 2.386 3.330 1.008; H 2.544 1.150 2.056"}}, {"species": "NH3", "name": "ammonia", "formula": "H3N", "smiles": "N", "spin": "singlet"}, {"species": "SiH3(NH2)", "name": "aminosilane", "formula": "H5NSi", "spin": "singlet", "starts_relaxed": {"by the learned potential": 24, "by DFT, until clearly higher": 3}, "in_PBE0-D3(BJ)": {"bonds_to_the_centre": [{"ligand": "H", "count": 3, "distances_Å": {"Si–H": 1.485}, "bond_order": 0.94, "relaxed_force_constant_N_per_m": 283, "ligand's_intrinsic_charge_e": -0.14}, {"ligand": "NH2", "count": 1, "distances_Å": {"Si–N": 1.721}, "bond_order": 0.92, "relaxed_force_constant_N_per_m": 386, "ligand's_intrinsic_charge_e": -0.36}], "angles_degrees": {"H–Si–H": [107, 111], "H–Si–N": [108, 116]}, "centre's_charge_e": {"intrinsic": 0.81, "Bader": 2.83}, "dipole_moment_D": 1.26, "highest_filled_level_eV": -7.46, "orbital_gap_eV": 7.09, "zero_point_energy_kJ_per_mol": 131.9, "entropy_at_298_K_J_per_mol_K": 264, "strongest_harmonic_infrared_bands_[cm⁻¹,km/mol]": [[393, 173], [920, 143], [978, 249], [2172, 169], [2226, 208]], "atoms_Å": "Si 0.000 0.000 0.000; H -0.467 -1.001 -0.991; H 0.239 1.310 -0.655; H -1.098 0.192 0.994; N 1.500 -0.551 0.638; H 2.062 0.069 1.198; H 1.583 -1.497 0.972"}}, {"species": "disilazane", "name": "disilazane", "formula": "H7NSi2", "smiles": "[SiH3]N[SiH3]", "spin": "singlet"}], "run_times": ["search over shapes, conformers and spins, with the learned potential OrbMol-v2, 4 runs (4 to 13 atoms): 11 to 56 s each on 4 vCPUs (AMD EPYC).", "PBE0-D3(BJ) relaxations and vibrations, in the DFT code, 4 runs (4 to 13 atoms): 7 to 36 s each on 4 vCPUs (AMD EPYC).", "single points in four functionals, with PBE0's charges and bond orders, in the DFT code, 4 runs (4 to 13 atoms): 15 to 44 s each on 4 vCPUs (AMD EPYC).", "CCSD(T) in a triple-zeta basis, and MP2 in a quadruple-zeta one, in the DFT code, 2 runs (13 to 17 atoms): 15 to 47 s each on 16 vCPUs (AMD EPYC).", "CCSD(T) in a triple-zeta basis, and MP2 in a quadruple-zeta one, in the DFT code, 2 runs (4 to 7 atoms): 3 to 10 s each on 4 vCPUs (AMD EPYC).", "CCSD(T) in a triple-zeta basis, and MP2 in a quadruple-zeta one, in the DFT code (10 atoms): 10 s on 8 vCPUs (AMD EPYC).", "search for the saddle point, with the learned potential OrbMol-v2 (17 atoms): 176 s on 4 vCPUs (AMD EPYC).", "PBE0-D3(BJ) saddle search and vibrations, in the DFT code (17 atoms): 44 s on 8 vCPUs (AMD EPYC).", "single points in four functionals, with PBE0's charges and bond orders, in the DFT code (17 atoms): 42 s on 8 vCPUs (AMD EPYC)."]}